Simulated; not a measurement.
{"formula": "Ca4HgSn2", "space_group": "R-3m", "property": "electric field gradients and quadrupole couplings", "method": {"name": "r²SCAN", "program": "dft", "known_error": "These runs use's own PAW data, which differ from the ground state's."}, "notes": ["The gradients are for atoms at rest. Vzz is the tensor's principal value of largest size. A coupling is the size of eQVzz/h, for the isotope's tabulated quadrupole moment Q (Stone, IAEA, INDC(NDS)-0833, 2021). A site's number counts its element's sites in the structure's order.", "Spin–orbit coupling is left out, which can move the gradients at and beside Hg and Sn. In our tests it moved some heavy elements' by next to nothing, and Bi's in Bi₂Se₃ by over half.", "We haven't compared a gradient at Hg with measurement, so the known error doesn't cover it."], "caution": "Some of these results are doubtful; see the notes after them.", "values": {"sites": {"Ca1": {"Vzz_1e21_V_per_m2": -0.57, "asymmetry": 0.0, "isotope": "43Ca", "quadrupole_coupling_size_MHz": 0.558, "highest_NQR_line_MHz": 0.12}, "Ca2": {"Vzz_1e21_V_per_m2": 0.69, "asymmetry": 0.0, "isotope": "43Ca", "quadrupole_coupling_size_MHz": 0.679, "highest_NQR_line_MHz": 0.146}, "Hg": {"Vzz_1e21_V_per_m2": 2.47, "asymmetry": 0.0, "Vzz_axis": "along c (towards a neighbouring Ca)", "isotope": "201Hg", "quadrupole_coupling_size_MHz": 23.1, "highest_NQR_line_MHz": 11.6}, "Sn": {"Vzz_1e21_V_per_m2": 1.3, "asymmetry": 0.0}}}, "structure": {"cell": {"a": 5.375, "c": 26.299}, "sites": [["Ca", "6c", 0, 0, 0.1245], ["Ca", "6c", 0, 0, 0.3748], ["Hg", "3a", 0, 0, 0], ["Sn", "6c", 0, 0, 0.2481]], "relaxed_in": "r²SCAN", "starting_structure": "a calculated one from the Alexandria database"}, "ground_state": {"method": "r²SCAN", "program": "dft", "energy_above_hull_meV_per_atom": 8, "magnetic_order": "none"}, "notes_on_the_results": {"notes": ["At Ca1, Ca2 and Sn, a coarser mesh of k-points may change the gradient by up to a quarter, or by 0.04 × 10²¹ V/m² where it is small.", "The remaining notes are on the crystal's structure and ground state.", "The ground state's bands, in r²SCAN, touch or overlap only slightly, and that functional can close a real gap."]}, "run_times": {"this_property": ["r²SCAN single point with electric field gradients (7 atoms, 2,048 k-points): 2.6 min on 4 vCPUs (Intel Xeon).", "r²SCAN single point with electric field gradients on a coarser k-mesh as a check (7 atoms, 864 k-points): 72 s on 4 vCPUs (Intel Xeon).", "Together these used 15 vCPU-minutes."]}}